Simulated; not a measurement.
{"formula": "NiH2I2", "space_group": "C2/m", "property": "band gap", "method": {"name": "HSE06, without phonons or spin–orbit coupling, but for the values that name the coupling", "program": "dft", "known_error": "In our tests on 44 magnetic insulators of 3d metals, HSE06 missed the measured gap, mostly an edge of absorption, by 0.7 eV on average, and was usually too wide."}, "notes": ["Whether the gap is direct is judged in the zone of the magnetic cell, which is 4 times as large as the crystal's primitive cell and folds its bands.", "That is with the moments along c, and is only an estimate, since a magnet's band edges may be other states in the two methods.", "The remaining notes are on the crystal's structure and ground state.", "r²SCAN+U+rVV10 can choose the wrong magnetic order, or give one to a crystal that really has none."], "caution": "The crystal's structure or ground state is in some doubt; see the notes after the results.", "structure": {"cell": {"a": 6.827, "b": 3.941, "c": 8.963, "beta": 90.55}, "sites": [["Ni", "2a", 0, 0, 0], ["H", "4i", 0.0441, 0, 0.5248], ["I", "4i", 0.3314, 0, 0.8267]], "relaxed_in": "r²SCAN+U+rVV10 (U = 2.4 eV on Ni)", "starting_structure": "a calculated one from the Alexandria database"}, "values": {"band_gap_eV": 2.46, "gap_type": "indirect", "least_direct_gap_eV": 2.56, "band_gap_with_spin_orbit_eV": 2.36, "sizes_of_the_largest_moments_within_atomic_spheres_μB": {"Ni": 1.55, "I": 0.15}}, "ground_state": {"method": "r²SCAN+U+rVV10", "program": "dft", "energy_above_hull_meV_per_atom": 16, "band_gap_eV": 1.72, "band_gap_with_spin_orbit_eV": 1.61, "magnetic_order": "antiferromagnetic"}, "notes_on_the_results": {"notes": ["The gap with spin–orbit coupling is HSE06's, less the 0.10 eV that the coupling takes from the gap in r²SCAN+U+rVV10 on this structure.", "The remaining notes are on the crystal's structure and ground state.", "A non-collinear magnetic order, of which none was calculated, is likely to be lower."]}, "run_times": {"this_property": ["HSE06 single point with band energies (20 atoms, 24 k-points, bands at 9 k-points, spin-polarised): 1.7 min on 32 vCPUs (Intel Xeon)."]}}